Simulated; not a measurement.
{"formula": "LiYbAlCl6", "space_group": "P-31c", "property": "Bader charges", "method": {"name": "r²SCAN, with Bader's analysis of the density", "program": "our DFT code", "known_error": "In our tests on over 100 crystals, our DFT code's and VASP's mean charges of an element differed by 0.01 e in the median, and by about 0.3 e at most, in perchlorates, where our DFT code's match a calculation with all the electrons."}, "notes": ["A Bader charge is not an oxidation state: in a salt it's usually smaller, and in an alloy it also counts how the atoms share the space.", "Our own script averages the atoms' charges, and gives any maximum of the density on a bond between two like atoms of a non-metal or metalloid to those atoms.", "The values leave out spin–orbit coupling.", "The remaining notes are on the crystal's structure and ground state.", "r²SCAN binds trivalent Yb too weakly, by about 0.6 eV for each Yb atom beyond its usual error, and divalent YbCl₂ by 0.4, in our tests against measurement.", "r²SCAN puts ytterbium's filled 4f states too high, so the real gap may be much wider than r²SCAN's.", "With spin–orbit coupling a gap in r²SCAN is usually too narrow, so it needn't be nearer the real one than the gap without."], "structure": {"cell": {"a": 6.287, "c": 11.758}, "sites": [["Li", "2c", "1/3", "2/3", 0.25], ["Yb", "2b", 0, 0, 0], ["Al", "2d", "2/3", "1/3", 0.25], ["Cl", "12i", 0.0227, 0.3684, 0.6358]], "relaxed_in": "r²SCAN", "starting_structure": "a calculated one from the Open Quantum Materials Database"}, "values": {"mean_charges_e": {"Li": 0.91, "Yb": 1.64, "Al": 2.47, "Cl": -0.84}, "mean_basin_volumes_Å3": {"Li": 3.5, "Yb": 16.8, "Al": 4.3, "Cl": 29.4}}, "ground_state": {"method": "r²SCAN", "program": "our DFT code", "energy_above_hull_meV_per_atom": 58, "magnetic_order": "none"}, "run_times": {"this_property": ["Our DFT code, r²SCAN single point with Bader charges (18 atoms, 144 k-points): 43 s on 4 vCPUs (Intel Xeon)."]}}